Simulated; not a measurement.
{"material": "amorphous SiO₂/largely crystalline HfO₂ with an oxide layer of 75% Ba and 25% Ag", "family": "dipole layers between amorphous silica and largely crystalline hafnia", "design": {"dopant": "Ba", "codopant": "Ag", "share": 25}, "added_cations_1e14_per_cm2": {"Ag": 1.81, "Ba": 5.44}, "method": "Learned potentials made this structure. NEP89 quenched the two films, and PET-MAD relaxed them, and then, with every mass set to 25 u, melted the middle of the stack at 5000 K, held it at 3200 K for 4.5 ps, cooled it to 1400 K in 9 ps and then to 100 K, and relaxed it. r²SCAN at 500 eV (PAW, Γ point, dipole correction) then relaxed it for up to 12 steps, towards 0.12 eV/Å. Atoms tagged 0 stayed where the potentials put them, and those tagged 2 moved as one body. The undoped stacks' and crystalline oxides' values were calculated beforehand in the DFT code, with the same PAW files. A threshold shift is the vacuum step of a blank, which is the same stack with a layer of HfO₂, less this stack's.", "check_against_measurements": "This method missed its check: for six elements, differences between mean shifts were 0.32 V off, where 0.25 was allowed and predicting no change gives 0.44. That supports a large change's direction, and not its size. The other quantities are unchecked. No measured shift was compared for Ag. No measured shift was compared for Ba.", "limits": "There is no silicon channel, gate metal or fixed charge, and the layer was put at the interface by hand. The potentials have no explicit long-range electrostatics. PET-MAD's energies favour large dipoles more than r²SCAN's do, so it probably exaggerates differences between layers. The slab's free faces can set its gap. The melt's height is fixed by an assumed volume for each oxide, which the added thickness mostly repeats.", "note": "This is one small glass. Its step scatters from glass to glass by 0.6 to 1.2 V, depending on the layer, so only the mean of many is a prediction. A state's shares are as the DFT code divides it among the atoms, and another division would give other shares.", "zero_of_the_shifts": "The blank only adds HfO₂ to HfO₂, which should shift nothing, yet its vacuum step lies 0.26 ± 0.05 V from that of the stack with no layer, for an unknown cause. So the zero of these shifts is unsure by about that much, and those from the blank were mostly more negative than the measured ones.", "threshold_shift_of_all_cells_V": {"mean": -1.365, "standard_error": 0.095, "cells": 126, "mean_from_the_stack_with_no_layer": -1.102}, "r2SCAN": {"vacuum_step_hafnia_less_silica_eV": -0.317, "slab_gap_eV": 3.337, "highest_filled_state_shares": {"Si": 0.01, "O": 0.76, "Hf": 0.03, "Ag": 0.2, "Ba": 0.01}, "lowest_empty_state_shares": {"Si": 0.05, "O": 0.47, "Hf": 0.01, "Ag": 0.33, "Ba": 0.15}, "threshold_shift_V": -2.085, "largest_force_left_eV_per_angstrom": 0.387, "dopants": {"Ag": {"effective_coordination_number": 2.16, "oxygen_bond_angstrom": 2.102, "share_of_its_oxygens_on_Si": 0.8, "share_of_its_oxygens_on_Hf": 0.2}, "Ba": {"effective_coordination_number": 4.75, "oxygen_bond_angstrom": 2.696, "share_of_its_oxygens_on_Si": 0.61, "share_of_its_oxygens_on_Hf": 0.48}}, "Si_O_Si_bridges": 42, "oxygens_on_one_Si": 12, "O_O_bonds": 0}, "structure_from_the_learned_potentials": {"cell_angstrom": [10.5, 10.5, 29.0], "elements": "Si O O O O O Si Si Si O O Si O O O O Si O Si O O Si Si O O O Si O O Si O O Si Si O Si O Si O O Si Si Si O O O O O Si O O O O O O O O O Si O O O Si O Si O Si O O O Si O Hf Hf Hf O O O O O O O O O O O O Hf Hf Hf O O Hf Hf Hf O Hf Hf O Hf Hf O O O O O Hf O O O Hf Hf O Hf O O O Hf O Hf O O O O O O O O Hf O O O O O O Hf Hf Hf O Hf O O O O Ag Ba Ag Ba O O O O O O Ba Ba Ba Ba O", "tags": "111000101110100101011000000101000111100011001001010100101011011010010101222211222112211111121122212121211122111121112212211112222212212122211122111111111111111", "positions_angstrom": [[5.855, 2.491, 15.038], [9.365, 5.063, 9.612], [6.64, 1.307, 10.037], [1.648, 9.165, 5.446], [3.771, 7.743, 5.068], [7.476, 1.032, 5.709], [1.063, 2.566, 12.58], [8.667, 5.42, 8.122], [4.778, 5.299, 16.269], [1.198, 0.869, 12.491], [7.386, 2.75, 14.461], [5.131, 8.196, 5.855], [0.962, 8.479, 12.405], [7.151, 5.95, 8.002], [3.136, 3.356, 7.011], [5.326, 9.546, 10.044], [9.757, 3.975, 6.099], [4.529, 2.456, 11.091], [4.71, 3.02, 6.983], [4.285, 4.998, 17.848], [1.571, 4.386, 9.171], [0.182, 9.459, 6.062], [2.316, 7.725, 5.764], [6.136, 0.165, 7.731], [9.752, 8.157, 5.724], [8.655, 4.036, 7.288], [6.038, 0.501, 6.171], [2.998, 9.734, 11.352], [9.465, 2.635, 5.294], [0.376, 4.702, 10.266], [4.958, 1.707, 6.045], [1.26, 6.576, 5.345], [10.224, 6.617, 5.909], [4.193, 8.741, 10.871], [0.394, 3.392, 11.26], [5.742, 2.656, 10.01], [5.294, 3.894, 15.657], [5.891, 5.716, 7.013], [1.317, 1.88, 8.313], [0.708, 3.971, 6.817], [6.479, 10.392, 9.284], [4.226, 3.158, 12.536], [0.189, 0.71, 8.471], [9.818, 6.382, 7.481], [8.696, 10.071, 12.023], [0.458, 9.828, 7.638], [9.933, 0.17, 5.346], [6.71, 3.871, 10.424], [9.016, 1.282, 6.062], [0.108, 2.904, 13.821], [6.062, 6.858, 5.839], [10.255, 0.302, 9.962], [9.345, 1.273, 7.683], [4.539, 5.926, 7.905], [3.622, 7.639, 9.75], [2.402, 7.455, 7.374], [9.747, 8.205, 10.42], [9.585, 5.311, 5.171], [1.982, 9.867, 12.643], [4.764, 4.671, 12.555], [4.741, 8.423, 7.426], [7.832, 7.68, 18.336], [10.441, 7.409, 11.641], [5.104, 2.772, 8.527], [9.121, 9.736, 10.533], [5.697, 9.625, 5.348], [1.774, 3.389, 7.882], [0.815, 6.09, 11.073], [5.662, 4.224, 6.413], [5.856, 1.278, 16.097], [3.788, 7.325, 8.181], [7.881, 9.609, 9.461], [4.376, 4.579, 23.492], [7.876, 9.832, 23.51], [6.126, 1.915, 22.396], [7.876, 0.8, 22.118], [2.63, 7.435, 20.3], [4.7, 10.008, 17.873], [6.128, 8.537, 23.88], [4.377, 3.326, 21.908], [7.88, 8.581, 21.925], [9.725, 9.936, 19.716], [7.982, 5.095, 18.229], [6.124, 5.726, 23.925], [6.123, 0.481, 23.932], [4.448, 2.251, 18.219], [6.153, 2.195, 20.193], [2.614, 6.222, 18.618], [4.321, 8.972, 19.67], [6.212, 6.261, 18.565], [6.189, 7.505, 20.248], [4.376, 0.799, 22.11], [9.743, 6.187, 18.6], [0.92, 3.475, 19.732], [4.376, 9.833, 23.507], [0.876, 0.8, 22.111], [0.876, 4.581, 23.498], [7.876, 3.607, 19.764], [4.378, 8.579, 21.924], [6.033, 1.01, 18.311], [7.874, 4.579, 23.496], [2.701, 4.746, 19.933], [2.626, 0.483, 23.928], [9.559, 2.129, 20.255], [0.911, 5.022, 18.18], [4.349, 7.436, 18.362], [2.628, 7.169, 22.405], [9.622, 3.287, 23.871], [0.601, 2.203, 18.152], [10.061, 10.315, 16.802], [4.328, 3.438, 19.777], [0.93, 8.795, 19.886], [9.629, 8.54, 23.881], [7.755, 8.974, 19.89], [9.528, 6.92, 16.588], [7.57, 9.138, 15.297], [7.877, 6.055, 22.112], [9.625, 1.918, 22.4], [9.332, 6.686, 12.585], [9.628, 7.17, 22.406], [2.628, 5.728, 23.925], [6.064, 10.079, 19.989], [2.505, 9.912, 19.462], [9.684, 4.636, 20.008], [2.598, 2.273, 20.285], [2.627, 3.288, 23.863], [0.871, 3.327, 21.914], [9.627, 0.482, 23.932], [2.626, 1.916, 22.394], [7.876, 3.327, 21.911], [7.882, 2.282, 18.175], [9.626, 5.728, 23.926], [0.878, 6.052, 22.112], [0.984, 7.565, 18.331], [0.876, 8.578, 21.924], [9.48, 1.038, 18.449], [0.876, 9.834, 23.507], [6.127, 7.17, 22.404], [6.125, 3.285, 23.865], [8.749, 8.775, 16.793], [6.089, 6.267, 16.477], [9.633, 7.41, 20.262], [4.377, 6.052, 22.107], [2.626, 8.54, 23.878], [8.357, 8.036, 13.776], [4.924, 8.805, 15.513], [7.334, 3.174, 12.368], [9.19, 0.75, 14.166], [6.048, 4.713, 19.852], [2.578, 3.195, 12.721], [3.647, 6.132, 15.501], [4.777, 7.851, 12.071], [2.66, 9.658, 14.066], [7.771, 10.191, 18.086], [2.556, 0.874, 17.181], [6.655, 6.246, 11.208], [2.878, 6.252, 13.1], [8.941, 4.753, 15.336], [4.857, 2.218, 13.739]]}, "structure_after_r2SCAN": {"cell_angstrom": [10.5, 10.5, 29.0], "elements": "Si O O O O O Si Si Si O O Si O O O O Si O Si O O Si Si O O O Si O O Si O O Si Si O Si O Si O O Si Si Si O O O O O Si O O O O O O O O O Si O O O Si O Si O Si O O O Si O Hf Hf Hf O O O O O O O O O O O O Hf Hf Hf O O Hf Hf Hf O Hf Hf O Hf Hf O O O O O Hf O O O Hf Hf O Hf O O O Hf O Hf O O O O O O O O Hf O O O O O O Hf Hf Hf O Hf O O O O Ag Ba Ag Ba O O O O O O Ba Ba Ba Ba O", "tags": "111000101110100101011000000101000111100011001001010100101011011010010101222211222112211111121122212121211122111121112212211112222212212122211122111111111111111", "positions_angstrom": [[5.862, 2.954, 14.755], [9.385, 5.083, 9.591], [6.632, 1.357, 10.065], [1.648, 9.165, 5.446], [3.771, 7.743, 5.068], [7.476, 1.032, 5.709], [1.06, 2.656, 12.518], [8.667, 5.42, 8.122], [4.7, 5.618, 16.018], [1.171, 0.986, 12.375], [7.345, 3.47, 14.25], [5.131, 8.196, 5.855], [0.974, 8.574, 12.262], [7.151, 5.95, 8.002], [3.136, 3.356, 7.011], [5.345, 9.576, 10.042], [9.757, 3.975, 6.099], [4.472, 2.628, 10.951], [4.71, 3.02, 6.983], [4.5, 5.359, 17.622], [1.598, 4.408, 9.145], [0.182, 9.459, 6.062], [2.316, 7.725, 5.764], [6.136, 0.165, 7.731], [9.752, 8.157, 5.724], [8.655, 4.036, 7.288], [6.038, 0.501, 6.171], [2.927, 9.876, 11.171], [9.465, 2.635, 5.294], [0.4, 4.759, 10.222], [4.958, 1.707, 6.045], [1.26, 6.576, 5.345], [10.224, 6.617, 5.909], [4.134, 8.854, 10.838], [0.369, 3.459, 11.209], [5.766, 2.728, 9.976], [4.934, 4.202, 15.282], [5.891, 5.716, 7.013], [1.317, 1.88, 8.313], [0.708, 3.971, 6.817], [6.483, 10.447, 9.288], [4.176, 3.371, 12.358], [0.189, 0.71, 8.471], [9.818, 6.382, 7.481], [8.642, 10.085, 11.945], [0.458, 9.828, 7.638], [9.933, 0.17, 5.346], [6.704, 4.001, 10.247], [9.016, 1.282, 6.062], [0.146, 3.026, 13.77], [6.062, 6.858, 5.839], [10.265, 0.282, 9.953], [9.345, 1.273, 7.683], [4.539, 5.926, 7.905], [3.668, 7.656, 9.751], [2.402, 7.455, 7.374], [9.68, 8.183, 10.379], [9.585, 5.311, 5.171], [1.94, 9.994, 12.5], [4.62, 4.916, 12.324], [4.741, 8.423, 7.426], [7.883, 8.13, 17.856], [10.471, 7.439, 11.576], [5.104, 2.772, 8.527], [9.104, 9.73, 10.482], [5.697, 9.625, 5.348], [1.774, 3.389, 7.882], [0.875, 6.16, 10.973], [5.662, 4.224, 6.413], [6.08, 1.719, 15.74], [3.788, 7.325, 8.181], [7.88, 9.65, 9.394], [4.453, 5.079, 22.997], [7.953, 10.332, 23.015], [6.203, 2.415, 21.9], [7.953, 1.3, 21.623], [2.718, 7.914, 19.776], [4.778, 10.457, 17.415], [6.205, 9.037, 23.384], [4.454, 3.826, 21.412], [7.957, 9.081, 21.43], [9.83, 10.399, 19.175], [8.058, 5.557, 17.739], [6.201, 6.226, 23.43], [6.2, 0.981, 23.436], [4.503, 2.676, 17.765], [6.24, 2.678, 19.703], [2.659, 6.682, 18.038], [4.387, 9.411, 19.18], [6.303, 6.685, 18.141], [6.248, 7.985, 19.755], [4.453, 1.299, 21.615], [9.816, 6.668, 18.148], [0.995, 3.951, 19.23], [4.453, 10.333, 23.012], [0.953, 1.3, 21.616], [0.953, 5.081, 23.002], [7.962, 4.079, 19.289], [4.455, 9.079, 21.429], [6.109, 1.464, 17.896], [7.952, 5.079, 23.001], [2.72, 5.225, 19.389], [2.703, 0.983, 23.433], [9.636, 2.603, 19.754], [0.931, 5.471, 17.634], [4.438, 7.88, 17.839], [2.705, 7.669, 21.909], [9.7, 3.787, 23.376], [0.668, 2.682, 17.639], [10.057, 10.826, 16.246], [4.395, 3.908, 19.302], [1.027, 9.265, 19.396], [9.706, 9.04, 23.386], [7.821, 9.452, 19.408], [9.627, 7.384, 16.13], [7.568, 9.483, 14.927], [7.954, 6.555, 21.617], [9.702, 2.418, 21.904], [9.501, 6.671, 12.617], [9.705, 7.67, 21.91], [2.705, 6.228, 23.43], [6.126, 10.542, 19.54], [2.577, 10.388, 18.952], [9.764, 5.125, 19.534], [2.667, 2.764, 19.788], [2.704, 3.788, 23.368], [0.948, 3.827, 21.418], [9.704, 0.982, 23.437], [2.703, 2.416, 21.899], [7.953, 3.827, 21.415], [7.967, 2.767, 17.68], [9.703, 6.228, 23.43], [0.955, 6.552, 21.616], [1.054, 8.027, 17.834], [0.954, 9.078, 21.428], [9.552, 1.521, 17.952], [0.953, 10.334, 23.011], [6.204, 7.67, 21.909], [6.202, 3.785, 23.369], [8.835, 9.212, 16.357], [6.008, 6.57, 15.966], [9.704, 7.908, 19.773], [4.454, 6.552, 21.612], [2.703, 9.04, 23.382], [8.36, 8.151, 13.536], [4.972, 9.108, 15.229], [7.464, 3.676, 12.175], [8.795, 1.155, 13.914], [6.197, 5.206, 19.479], [2.563, 3.306, 12.659], [3.334, 6.4, 15.644], [4.649, 8.025, 12.109], [2.684, 9.79, 13.885], [7.845, 10.661, 17.64], [2.604, 1.312, 16.67], [6.404, 6.435, 11.033], [2.76, 6.461, 13.153], [9.252, 5.031, 15.159], [4.967, 2.455, 13.462]]}, "run_times": ["melt and quench of 2 cells with the learned potential PET-MAD, 64 runs (159 atoms): 2,078 to 5,082 s each on 4 vCPUs (AMD EPYC, Intel Xeon).", "r²SCAN relaxation, 126 runs (159 atoms): 127 to 819 s each on 16 vCPUs (AMD EPYC, Intel Xeon).", "HSE06 single point, 4 runs (159 atoms): 568 to 1,014 s each on 16 vCPUs (AMD EPYC, Intel Xeon)."]}